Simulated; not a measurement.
{"formula": "Hf4ZnC2Sb", "space_group": "P-6m2", "property": "orbital make-up of the electronic states", "method": {"name": "r²SCAN, with Löwdin's projections of the states", "program": "our DFT code", "known_error": "In our tests on 61 crystals, our DFT code and VASP agreed within 0.05 eV on a centre and 1 point on a share nine times in ten, but another choice of orbitals often changes a share by 10 to 60% of itself, and typically moves a centre by 0.1 eV, or by 0.3 for an early metal's d and 0.7 for a metal's p."}, "notes": ["Our DFT code projects the states on free atoms' orbitals, made orthogonal by Löwdin's method, and our own script averages over energy, so counts and shares are approximate.", "A shell's centre is the mean energy of the middle 80% of its filled states, over all its element's atoms, and its marks are the means around their 10% and 90% points. Its count includes its share of the bonds, so a formally empty shell has one too.", "In our tests against measurement (in arXiv:1505.05245 and arXiv:2007.11150), r²SCAN put the d states of Zn and Cd 1.6 to 3.2 eV too high.", "Energies are from the Fermi level, and states are counted down to −17 eV. A shell may have gaps between its marks, so its centre is a mean and needn't be a level. Weight in a distant band can pull a mark far out, and the centre too.", "Densities of states are of both spins, and are converged to about 5%, except beside narrow peaks and in dips. Those at the Fermi level are averaged over about 0.1 eV, so beside a steep edge they take in its tail.", "The rest of the states lies in shells that aren't named, such as most elements' outer s, or in no orbital, as between the atoms. Most metals' empty p shells aren't projected on, so their neighbours' counts and shares take in part of that weight.", "These states are calculated without spin–orbit coupling, which would split Hf 5d and Sb 5p."], "values": {"filled_shells": {"Hf 5d": {"electrons_per_atom": 3.1, "centre_eV": null, "lower_mark_eV": null, "upper_mark_eV": -0.5}, "Zn 3d": {"electrons_per_atom": 9.9, "centre_eV": -6.86, "lower_mark_eV": -7.0, "upper_mark_eV": -6.7}, "C 2p": {"electrons_per_atom": 3.3, "centre_eV": -3.69, "lower_mark_eV": -5.4, "upper_mark_eV": -2.6}, "Sb 5s": {"electrons_per_atom": 1.5, "centre_eV": -10.28, "lower_mark_eV": -12.5, "upper_mark_eV": -5.7}, "Sb 5p": {"electrons_per_atom": 3.4, "centre_eV": -4.01, "lower_mark_eV": null, "upper_mark_eV": -1.3}}, "states_at_the_fermi_level_per_eV_per_atom": 0.46, "mean_states_per_eV_per_atom_in_ranges_from_the_fermi_level": {"−1.5 to 0 eV": 0.48, "−0.3 to 0 eV": 0.42, "0 to 0.3 eV": 0.47, "0 to 1.5 eV": 0.44}, "shares_at_the_fermi_level_percent": {"Hf 5d": 63, "Sb 5p": 17, "C 2p": 6, "Sb 5s": 1, "the rest": 12}, "states_at_the_fermi_level_per_eV_per_atom_of_its_element": {"Hf 5d": 0.58, "Zn 3d": 0.018, "C 2p": 0.11, "Sb 5s": 0.036, "Sb 5p": 0.62}}, "structure": {"cell": {"a": 3.328, "c": 13.992}, "sites": [["Hf", "2g", 0, 0, 0.3356], ["Hf", "2h", "1/3", "2/3", 0.1597], ["Zn", "1a", 0, 0, 0], ["C", "2i", "2/3", "1/3", 0.2482], ["Sb", "1d", "1/3", "2/3", 0.5]], "relaxed_in": "r²SCAN", "starting_structure": "a calculated one from the Open Quantum Materials Database"}, "ground_state": {"method": "r²SCAN", "program": "our DFT code", "energy_above_hull_meV_per_atom": 81, "magnetic_order": "none"}, "notes_on_the_results": {"notes": ["Part of Hf 5d lies far down, among the s bands, which pull its lower mark down to −8.4 eV, and can pull its centre too, which comes out at −2.95 eV, so neither is given as a value.", "Part of Sb 5p lies far down, among the s bands, which pull its lower mark down to −7.4 eV, so that isn't given as a value.", "Within 1.5 eV of the Fermi level the density of states, per eV and atom and averaged over about 0.1 eV, is highest (0.65) at −0.95 eV. It stays above half of that from −1.33 to +0.42 eV. Within 1.5 eV of the Fermi level it is lowest (0.23) at +0.60 eV."]}, "run_times": {"this_property": ["Our DFT code, r²SCAN single point with density of states (8 atoms, 432 k-points, 2,645-point k-mesh for the density of states): 84 s on 4 vCPUs (AMD EPYC)."]}}